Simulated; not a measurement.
{"title": "H* + H* → H₂(g), at two bonded surface atoms (Ga–H and N–H) on In₀.₂₅Ga₀.₇₅N(10-10)", "sort": "recombinative desorption", "process": "epitaxy on In₀.₂₅Ga₀.₇₅N from the vapour, or its doping, pretreatment or contamination", "equation": "H* + H* → H₂(g)", "surface": "In₀.₂₅Ga₀.₇₅N(10-10): the unreconstructed m-plane. It is clean but for the reacting site. The site is two bonded surface atoms (Ga and N), which each bear H. In the equation, * marks a group on the surface.", "series": [{"series": "recombinative desorption, as the crystal changes (reaction: H* + H* → H₂(g); face: (10-10); cover of the other sites: none; site: two bonded surface atoms)", "what_changes": "the crystal", "here": "In₀.₂₅Ga₀.₇₅N, at two bonded surface atoms (Ga–H and N–H)"}, {"series": "recombinative desorption, as the reaction changes (crystal: In₀.₂₅Ga₀.₇₅N; face: (10-10); cover of the other sites: none; site: two bonded surface atoms)", "what_changes": "the reaction", "here": "H* + H* → H₂(g), at two bonded surface atoms (Ga–H and N–H)"}], "method": {"slab": "The slab has 6 atomic layers, and was built at the weighted mean of the r²SCAN+rVV10 lattice constants of GaN and InN. Its atoms are in one fixed random arrangement, apart from the site's, and other arrangements would give other values. Its lowest two layers are held, as is the underside's ending of H. The top's reconstruction and cover were chosen, and weren't tested against others. For this record DFT relaxed all but the 48 held atoms of the slab's 114 (Ga₃₇In₁₁N₄₈H₁₈), in a periodic cell of 13.07 by 10.61 Å at 90° (1.39 nm²) that is 22.5 Å high.", "dft": "Plane-wave PAW DFT in our DFT code, with a cutoff of 510 eV (around which the plane waves fade out), a 2×2 mesh of k-points shifted from Γ by 0.5 and 0.5 of a step, Gaussian smearing of 0.02 eV and a dipole correction. Each gas is one molecule in a box, at the same cutoff. Structures were converged on r²SCAN+rVV10's own forces, to 0.03 eV/Å unless a doubt says otherwise, by our optimiser, in which a learned potential only chooses the next point. Each energy is then a single point with a search for lower electronic states, magnetic ones included. The values in HSE06-D3(BJ), rev-vdW-DF2, RPBE and ωB97M-V are such single points on r²SCAN+rVV10's structures, and not those methods' own minima or saddles. RPBE has no dispersion term, so can put a state that dispersion binds, as it does a large adsorbed molecule, far too high.", "search": "Paths were searched with the potential PET-MAD (PET-MAD-S 1.6, learned from r²SCAN without spin), with D3(BJ) added. From 1 choice of reacting atoms it relaxed 95 poses with the bonds half made, tried to climb from 1 of them to saddles, and drove the bonds from 10 other starts, and found 11 paths, repeats included. One of the lowest paths was then tried in DFT. Each saddle has a negative curvature in DFT, and was followed down on both sides. A lower path, or another reaction altogether, may exist.", "zero_point_terms": "They are harmonic, from the vibrations of 8 atoms at and around the reacting bonds, with all the others held. Each is for r²SCAN+rVV10's own states, and needn't suit a method whose value is between others.", "warnings": "The optimiser's points go through the program's interface for dynamics, which can warn of a trajectory's energy whenever the search jumps to an unrelated structure. A real change of electronic state at a given structure shows against its single point, and is then listed as a doubt."}, "known_errors": ["This sort of step missed our check against measurements. Against 6 measured barriers to the desorption of H₂ from Si, Ge and diamond, and of HCl and HBr from Ge, with zero-point terms added and the lowest of our mechanisms for each, r²SCAN+rVV10 was off by 0.33 eV on average (15% of their mean size), and too high in 4. On the same structures the error was 0.34 eV (15%) in HSE06-D3(BJ), 0.43 eV (19%) in rev-vdW-DF2, 0.49 eV (21%) in RPBE. Of 8 differences over 0.3 eV between those cases, r²SCAN+rVV10 had the right sign in 8, and was off by 0.63 eV (39%) on average. Most of the references rest on desorption peaks with an assumed prefactor, and are uncertain by about 15%. The largest misses, on diamond, are each for one mechanism. ", "In 94 random steps of this kind, a second search with two to four times the tries found a path more than 0.1 eV lower, or one with no barrier, in 6, where barriers averaged 1.0 eV. Six slower ones hadn't ended, and neither search can find a mechanism that wasn't among its routes.", "On our structures, mostly of non-metals, VASP's single points repeated 133 of r²SCAN+rVV10's barriers to 0.008 eV on average (1% of their mean size), and 159 reaction energies to 0.012 eV (1%). A finer k-mesh moved such values by under 0.01 eV on average (under 1%), and by 0.17 eV at most.", "Energies are electronic ones, extrapolated to no smearing, with no zero-point, thermal or entropy terms and no spin–orbit coupling. They hold for this slab and coverage, and the slab's size wasn't varied for this case."], "reacting_bonds": {"site_and_mechanism": "the two groups join and leave", "bonds_to_form": ["H113–H114"], "bonds_to_break": ["Ga2–H113", "N6–H114"]}, "outcome": "One saddle was found on the path.", "values": [{"quantity": "barrier", "definition": "The energy of the saddle less that of the surface before the step.", "eV": {"r²SCAN+rVV10": 2.4, "HSE06-D3(BJ)": 2.46, "rev-vdW-DF2": 2.32, "RPBE": 2.34, "ωB97M-V": 2.62}, "agreement": "The slab's 4 methods with dispersion span 0.30 eV, or 13% of r²SCAN+rVV10's value.", "zero_point_term_to_add_eV": {"r²SCAN+rVV10": -0.15}}, {"quantity": "reverse barrier", "definition": "The energy of the saddle less that of the path's end.", "eV": {"r²SCAN+rVV10": 0.67, "HSE06-D3(BJ)": 0.66, "rev-vdW-DF2": 0.72, "RPBE": 0.76, "ωB97M-V": 0.82}, "agreement": "The slab's 4 methods with dispersion span 0.16 eV, or 24% of r²SCAN+rVV10's value.", "zero_point_term_to_add_eV": {"r²SCAN+rVV10": -0.01}}, {"quantity": "reaction energy", "definition": "The energy of the products apart less that of the surface before the step. It's negative where the step releases energy. The surface after is the lowest of 2 relaxed forms.", "eV": {"r²SCAN+rVV10": 1.87, "HSE06-D3(BJ)": 1.96, "rev-vdW-DF2": 1.69, "RPBE": 1.53, "ωB97M-V": 1.96}, "agreement": "The slab's 4 methods with dispersion agree on the sign, and span 0.27 eV, or 14% of r²SCAN+rVV10's value. RPBE, without dispersion, has the same sign as r²SCAN+rVV10.", "zero_point_term_to_add_eV": {"r²SCAN+rVV10": -0.23}}, {"quantity": "reaction energy before anything leaves", "definition": "The energy of the path's end less that of the surface before the step.", "eV": {"r²SCAN+rVV10": 1.73, "HSE06-D3(BJ)": 1.8, "rev-vdW-DF2": 1.59, "RPBE": 1.58, "ωB97M-V": 1.8}, "agreement": "The slab's 4 methods with dispersion agree on the sign, and span 0.21 eV, or 12% of r²SCAN+rVV10's value. RPBE, without dispersion, has the same sign as r²SCAN+rVV10.", "zero_point_term_to_add_eV": {"r²SCAN+rVV10": -0.14}}, {"quantity": "desorption energy of what leaves", "definition": "The energy of the products apart less that of the path's end. It includes the surface's relaxation afterwards, and no barrier to it was searched for.", "eV": {"r²SCAN+rVV10": 0.14, "HSE06-D3(BJ)": 0.16, "rev-vdW-DF2": 0.09, "RPBE": -0.05, "ωB97M-V": 0.16}, "agreement": "The slab's 4 methods with dispersion agree on the sign, and span 0.07 eV, or 50% of r²SCAN+rVV10's value. RPBE, without dispersion, has the opposite sign to r²SCAN+rVV10.", "zero_point_term_to_add_eV": {"r²SCAN+rVV10": -0.09}}], "rate_constants": {"about": "log₁₀ of rates in s⁻¹ over one saddle at one site, by harmonic transition-state theory. Each takes its method's energies, and r²SCAN+rVV10's quantum vibrations of the atoms that the zero-point terms cover, with those under 50 cm⁻¹ raised to that. The spread is that of the methods with dispersion. It isn't the whole error, since tunnelling, other paths, anharmonic motion and the other atoms' entropy are left out. None is given where a barrier is too low for the theory, or from a molecule that the method binds by under 3kT. They haven't been checked against measurements, and aren't rates of growth or etching.", "tables": [{"of": "From the surface before the step over the saddle.", "rates": [{"celsius": 700, "log10_per_second": {"r²SCAN+rVV10": 1.5, "HSE06-D3(BJ)": 1.2, "rev-vdW-DF2": 1.9, "RPBE": 1.8, "ωB97M-V": 0.4}, "spread_in_decades": 1.5}, {"celsius": 900, "log10_per_second": {"r²SCAN+rVV10": 3.6, "HSE06-D3(BJ)": 3.3, "rev-vdW-DF2": 3.9, "RPBE": 3.8, "ωB97M-V": 2.6}, "spread_in_decades": 1.3}, {"celsius": 1100, "log10_per_second": {"r²SCAN+rVV10": 5.0, "HSE06-D3(BJ)": 4.8, "rev-vdW-DF2": 5.3, "RPBE": 5.2, "ωB97M-V": 4.2}, "spread_in_decades": 1.1}]}]}, "states": {"about": "All of these are r²SCAN+rVV10's, unless a key names another method. An atom's number is its place in the cell, and a bonded neighbour is any atom within about 1.3 times the sum of the covalent radii, which at a saddle can be a mere contact. Energies count from the surface before the step, with any arriving gas far away. An imaginary wavenumber is from DFT's curvature along a direction that the optimiser's model gave, so its size is a lower limit. Stiff vibrations are the harmonic ones above 1300 cm⁻¹, of the atoms around the reacting bonds alone. A slab's gap and edges are those of the whole thin slab at its k-points, surface states and underside included, so they aren't the material's own. Those points omit Γ, so they can overstate even the slab's gap, and serve only to compare states. Where a molecule has no bound empty level, its LUMO is a state of its box. The dipole is the whole cell's, and is positive where its positive end is on top.", "in_order": [{"state": "the surface before the step", "is": "a minimum", "energy_eV": 0.0, "lengths_Å": {"H113–H114": 2.82, "Ga2–H113": 1.55, "N6–H114": 1.02}, "stiff_vibrations_per_cm": [1967, 3454], "bonded_neighbours_Å": {"Ga2": "H113 1.55, N22 1.97, N6 1.99, N23 2.02", "N6": "H114 1.02, Ga26 1.95, Ga2 1.99, In27 2.13", "H113": "Ga2 1.55", "H114": "N6 1.02"}, "bader_charges_e": {"Ga2": 1.51, "N6": -1.46, "H113": -0.39, "H114": 0.36}, "gap_eV": {"r²SCAN+rVV10": 1.98, "HSE06-D3(BJ)": 2.73}, "band_edges_from_the_vacuum_eV": {"r²SCAN+rVV10": {"highest_filled": -5.69, "lowest_empty": -3.71}, "HSE06-D3(BJ)": {"highest_filled": -6.08, "lowest_empty": -3.35}}, "dipole_e_Å": 0.31}, {"state": "the path's start", "is": "a minimum", "energy_eV": 0.0, "lengths_Å": {"H113–H114": 2.81, "Ga2–H113": 1.55, "N6–H114": 1.02}}, {"state": "the saddle", "is": "a saddle", "energy_eV": 2.4, "lengths_Å": {"H113–H114": 0.94, "Ga2–H113": 1.89, "N6–H114": 1.54}, "angles_deg": {"Ga2–H113–H114": 72, "N6–H114–H113": 148}, "imaginary_wavenumber_per_cm": 1183, "stiff_vibrations_per_cm": [1582, 1973], "bonded_neighbours_Å": {"Ga2": "H114 1.82, H113 1.89, N6 1.91, N22 1.91, N23 1.93", "N6": "Ga26 1.90, Ga2 1.91, In27 2.09", "H113": "H114 0.94, Ga2 1.89", "H114": "H113 0.94, Ga2 1.82"}, "bader_charges_e": {"Ga2": 1.62, "N6": -1.55, "H113": -0.32, "H114": 0.27}, "gap_eV": {"r²SCAN+rVV10": 1.94, "HSE06-D3(BJ)": 2.69}, "dipole_e_Å": 0.28}, {"state": "the path's end", "is": "a minimum", "energy_eV": 1.73, "lengths_Å": {"H113–H114": 0.75, "Ga2–H113": 2.52, "N6–H114": 3.39}, "stiff_vibrations_per_cm": [4233], "bonded_neighbours_Å": {"Ga2": "N6 1.82, N22 1.92, N23 1.94", "N6": "Ga2 1.82, Ga26 1.90, In27 2.08", "H113": "H114 0.75", "H114": "H113 0.75"}, "bader_charges_e": {"Ga2": 1.56, "N6": -1.56, "H113": 0.04, "H114": -0.03}, "gap_eV": {"r²SCAN+rVV10": 1.92, "HSE06-D3(BJ)": 2.68}, "dipole_e_Å": 0.34}, {"state": "the surface after the step", "is": "a minimum", "bonded_neighbours_Å": {"Ga2": "N6 1.82, N22 1.91, N23 1.93", "N6": "Ga2 1.82, Ga26 1.90, In27 2.08"}, "bader_charges_e": {"Ga2": 1.53, "N6": -1.55}, "gap_eV": {"r²SCAN+rVV10": 1.93, "HSE06-D3(BJ)": 2.69}, "band_edges_from_the_vacuum_eV": {"r²SCAN+rVV10": {"highest_filled": -5.71, "lowest_empty": -3.78}, "HSE06-D3(BJ)": {"highest_filled": -6.09, "lowest_empty": -3.41}}, "dipole_e_Å": 0.27}, {"state": "the leaving gas", "is": "a molecule of H₂", "lengths_Å": {"H113–H114": 0.74}, "stiff_vibrations_per_cm": [4430], "bonded_neighbours_Å": {"H113": "H114 0.74", "H114": "H113 0.74"}, "bader_charges_e": {"H113": 0.0, "H114": 0.0}, "homo_lumo_gap_eV": {"r²SCAN+rVV10": 10.91, "HSE06-D3(BJ)": 11.48}}]}, "structures": {"about": "Positions in Å of the reacting groups and the atoms that hold them, with the vacuum along +z. The slab is periodic in its plane, so two bonded atoms may be printed a cell apart. The minima and saddles are r²SCAN+rVV10's.", "the path's start": "Ga2 4.86 2.59 14.43; N6 4.66 4.57 14.32; N22 3.24 1.89 13.54; N23 6.53 2.15 13.39; Ga26 3.11 5.26 13.34; In27 6.55 5.20 13.55; H113 5.03 2.16 15.91; H114 4.53 4.85 15.29", "the saddle": "Ga2 4.85 2.70 14.10; N6 4.68 4.59 14.32; N22 3.23 1.87 13.53; N23 6.55 2.11 13.40; Ga26 3.16 5.27 13.40; In27 6.52 5.24 13.58; H113 4.88 2.89 15.98; H114 4.75 3.74 15.60", "the path's end": "Ga2 4.84 2.78 14.04; N6 4.69 4.58 14.33; N22 3.23 1.87 13.53; N23 6.54 2.11 13.40; Ga26 3.17 5.25 13.42; In27 6.52 5.24 13.59; H113 4.93 1.22 16.01; H114 5.08 1.88 16.35"}, "run_times": ["relaxations with the learned potential PET-MAD and D3(BJ) (114 atoms): 42 s on 8 vCPUs (AMD EPYC).", "search for the step's paths with the learned potential PET-MAD and D3(BJ) (114 atoms): 1,813 s on 16 vCPUs (AMD EPYC).", "r²SCAN+rVV10 relaxation in our DFT code, with the learned potential PET-MAD choosing the steps, 3 runs (112 to 114 atoms): 75 to 189 s each on 16 vCPUs (AMD EPYC, Intel Xeon).", "r²SCAN+rVV10 single point in our DFT code, with a search for lower electronic states, 7 runs (112 to 114 atoms): 98 to 342 s each on 16 vCPUs (AMD EPYC, AMD EPYC 9755, Intel Xeon).", "r²SCAN+rVV10 search for saddles and their ends in our DFT code, with the learned potential PET-MAD choosing the steps (114 atoms): 488 s on 16 vCPUs (AMD EPYC).", "r²SCAN+rVV10 relaxation of a molecule in our DFT code, with the learned potential PET-MAD choosing the steps (2 atoms): 9 s on 8 vCPUs (AMD EPYC).", "r²SCAN+rVV10 single point of a molecule in our DFT code, with a search for lower electronic states (2 atoms): 18 s on 8 vCPUs (AMD EPYC 9755).", "rev-vdW-DF2 single point of a molecule in our DFT code, with a search for lower electronic states (2 atoms): 33 s on 8 vCPUs (Intel Xeon).", "RPBE single point of a molecule in our DFT code, with a search for lower electronic states (2 atoms): 21 s on 8 vCPUs (Intel Xeon).", "HSE06-D3(BJ) single point of a molecule in our DFT code, with a search for lower electronic states (2 atoms): 31 s on 8 vCPUs (Intel Xeon).", "ωB97M-V single point of a molecule in our DFT code, with a search for lower electronic states (2 atoms): 31 s on 8 vCPUs (AMD EPYC).", "rev-vdW-DF2 single point in our DFT code, with a search for lower electronic states (114 atoms): 124 s on 16 vCPUs (AMD EPYC).", "RPBE single point in our DFT code, with a search for lower electronic states (114 atoms): 168 s on 16 vCPUs (Intel Xeon).", "HSE06-D3(BJ) single point in our DFT code, with a search for lower electronic states (114 atoms): 26 s on one H100.", "ωB97M-V single point in our DFT code, with a search for lower electronic states (114 atoms): 61 s on one H100.", "rev-vdW-DF2 single points on 3 structures in our DFT code, with a search for lower electronic states (114 atoms): 494 s on 16 vCPUs (Intel Xeon).", "RPBE single points on 3 structures in our DFT code, with a search for lower electronic states (114 atoms): 607 s on 16 vCPUs (Intel Xeon).", "HSE06-D3(BJ) single points on 3 structures in our DFT code, with a search for lower electronic states (114 atoms): 74 s on one H100.", "ωB97M-V single points on 3 structures in our DFT code, with a search for lower electronic states (114 atoms): 181 s on one H100.", "r²SCAN+rVV10 force constants by finite differences in our DFT code, 4 runs (112 to 114 atoms): 835 to 2,075 s each on 16 vCPUs (AMD EPYC, AMD EPYC 9755, Intel Xeon).", "r²SCAN+rVV10 force constants by finite differences in our DFT code (2 atoms): 59 s on 8 vCPUs (Intel Xeon)."]}